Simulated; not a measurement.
{"formula": "MgIrB", "space_group": "P6_222", "property": "electric field gradients and quadrupole couplings", "method": {"name": "r²SCAN", "program": "dft", "known_error": "These runs use's own PAW data, which differ from the ground state's."}, "notes": ["The gradients are for atoms at rest. Vzz is the tensor's principal value of largest size. A coupling is the size of eQVzz/h, for the isotope's tabulated quadrupole moment Q (Stone, IAEA, INDC(NDS)-0833, 2021). A site's number counts its element's sites in the structure's order.", "Spin–orbit coupling is left out, which can move the gradients at and beside Ir. In our tests it moved some heavy elements' by next to nothing, and Bi's in Bi₂Se₃ by over half."], "caution": "Some of these results are doubtful; see the notes after them.", "values": {"sites": {"Mg1": {"Vzz_1e21_V_per_m2": -2.14, "asymmetry": 0.04, "isotope": "25Mg", "quadrupole_coupling_size_MHz": 10.3, "highest_NQR_line_MHz": 3.08}, "Mg2": {"Vzz_1e21_V_per_m2": 2.06, "asymmetry": 0.08, "isotope": "25Mg", "quadrupole_coupling_size_MHz": 9.93, "highest_NQR_line_MHz": 2.97}, "Ir": {"Vzz_1e21_V_per_m2": 29.3, "asymmetry": 0.05, "Vzz_axis": "at right angles to c", "isotope": "191Ir", "quadrupole_coupling_size_MHz": 577, "highest_NQR_line_MHz": 289}, "B": {"Vzz_1e21_V_per_m2": 1.13, "asymmetry": 0.5, "isotope": "11B", "quadrupole_coupling_size_MHz": 1.11, "highest_NQR_line_MHz": 0.58}}}, "structure": {"cell": {"a": 5.273, "c": 9.432}, "sites": [["Mg", "3a", 0, 0, 0], ["Mg", "3d", 0.5, 0, 0.5], ["Ir", "6f", 0.5, 0, 0.2109], ["B", "6i", 0.397, 0.794, 0]], "relaxed_in": "r²SCAN", "starting_structure": "a calculated one from the Materials Project"}, "ground_state": {"method": "r²SCAN", "program": "dft", "energy_above_hull_meV_per_atom": 0, "magnetic_order": "none"}, "notes_on_the_results": {"notes": ["Among the atoms of Ir, Vzz lies along 6 different directions.", "By Löwdin's projections in the DFT code, Ir's d orbitals hold 8.15 electrons, and dxy + dx²−y² − (dxz + dyz)/2 − dz² is −0.48, with z along the axis of Vzz. These counts move charge from anions to cations, so they compare only between sites with like neighbours, and to about 0.03 electron. A positive imbalance makes Vzz more positive, but uneven p orbitals, which aren't counted, often outweigh it.", "The gradient at Ir is less sure than the known error says.", "At Mg1, Mg2 and B, a coarser mesh of k-points may change the gradient by up to a quarter, or by 0.04 × 10²¹ V/m² where it is small."]}, "run_times": {"this_property": ["r²SCAN single point with electric field gradients (18 atoms, 1,008 k-points): 1.7 min on 4 vCPUs (Intel Xeon).", "r²SCAN single point with electric field gradients on a coarser k-mesh as a check (18 atoms, 600 k-points): 72 s on 4 vCPUs (Intel Xeon).", "r²SCAN single point (18 atoms, 600 k-points): 17 s on 16 vCPUs (AMD EPYC).", "Together these used 16 vCPU-minutes."]}}